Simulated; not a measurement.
{"formula": "RbEuBeF6", "space_group": "P2_1/m", "property": "electric field gradients and quadrupole couplings", "method": {"name": "r²SCAN", "program": "dft", "known_error": "In our tests on 74 crystals, none a known magnet or with a U, 83 quadrupole couplings lay typically 10% from the measured ones, but small ones can be far off, and in four salts with nearly degenerate d orbitals Fe's Mössbauer splittings were mostly 1.6 to 3 times too large."}, "notes": ["The gradients are for atoms at rest. Vzz is the tensor's principal value of largest size. A coupling is the size of eQVzz/h, for the isotope's tabulated quadrupole moment Q (Stone, IAEA, INDC(NDS)-0833, 2021). A site's number counts its element's sites in the structure's order.", "Spin–orbit coupling is left out, which can move the gradients at and beside Eu. In our tests it moved some heavy elements' by next to nothing, and Bi's in Bi₂Se₃ by over half.", "The gradients are those of the magnetic state, whose order, uneven filling of the orbitals or slight distortion can give a site a gradient or an asymmetry that the structure's symmetry forbids. Where it makes a site's atoms differ, the largest is given. An NQR line leaves out the hyperfine field of that order, which would split it.", "The remaining notes are on the crystal's structure and ground state.", "r²SCAN puts Eu's filled 4f levels too high, which narrows the gap of a compound of divalent Eu or closes it, and its volume can be 5% too small. It also binds trivalent Eu too weakly, by about 0.6 eV for each Eu atom beyond its usual error, in our test against measurement.", "Beside the open 4f shell of trivalent Ce, Eu or Yb, the gap in r²SCAN usually opens at the 4f levels, and was 4 to 8 times too narrow in our tests on five oxides.", "r²SCAN can choose the wrong magnetic order, or give one to a crystal that really has none."], "caution": "Some of these results are doubtful; see the notes after them.", "structure": {"cell": {"a": 6.481, "b": 5.94, "c": 7.253, "beta": 113.29}, "sites": [["Rb", "2e", 0.0807, 0.25, 0.218], ["Eu", "2e", 0.3898, 0.25, 0.8191], ["Be", "2e", 0.7683, 0.25, 0.5349], ["F", "2e", 0.5644, 0.25, 0.5926], ["F", "2e", 0.9883, 0.25, 0.7286], ["F", "4f", 0.2351, 0.5395, 0.593], ["F", "4f", 0.3185, 0.5021, 0.0306]], "relaxed_in": "r²SCAN", "starting_structure": "a guess, made by putting other elements into another crystal's structure, and relaxing or resizing it with learned potentials"}, "values": {"sites": {"Rb": {"Vzz_1e21_V_per_m2": 1.52, "asymmetry": 0.4, "Vzz_axis": "at 75° to its shortest bond (to F)", "isotope": "87Rb", "quadrupole_coupling_size_MHz": 4.89, "highest_NQR_line_MHz": 2.51}, "Eu": {"Vzz_1e21_V_per_m2": null}, "Be": {"Vzz_1e21_V_per_m2": 0.064, "asymmetry": 0.92, "isotope": "9Be", "quadrupole_coupling_size_MHz": 0.082, "highest_NQR_line_MHz": 0.046}, "F1": {"Vzz_1e21_V_per_m2": 7.32, "asymmetry": 0.15}, "F2": {"Vzz_1e21_V_per_m2": 6.5, "asymmetry": 0.13}, "F3": {"Vzz_1e21_V_per_m2": 7.15, "asymmetry": 0.21}, "F4": {"Vzz_1e21_V_per_m2": 2.53, "asymmetry": 0.25}}}, "ground_state": {"method": "r²SCAN", "program": "dft", "energy_above_hull_meV_per_atom": 0, "magnetic_order": "antiferromagnetic", "kind_of_order_is_decided_in_this_method": false}, "notes_on_the_results": {"notes": ["In 10²¹ V/m², Vzz comes out as +7.38 (asymmetry 0.71) at Eu. That isn't given as a value, since the f shell isn't half full, and this calculation can't be relied on for which of its orbitals are filled.", "Where the asymmetry is near 1, Vzz's sign and axis say little.", "The remaining notes are on the crystal's structure and ground state.", "Its Eu has a moment of about 6 μB, which marks it as trivalent, or nearly so. The real trivalent ion has no moment in its ground state, since its orbital moment, which is left out here, cancels its spin. r²SCAN also puts its one empty majority-spin 4f level at or just above the Fermi level, which closes any real gap or makes it far too narrow.", "The magnetic order is undecided, since the lowest states are too close to rank with confidence.", "The gap depends on the order: in r²SCAN and on the same k-points, another state, with a net moment of 6.0 μB per formula unit, has a gap that is 0.06 eV narrower."]}, "run_times": {"this_property": ["r²SCAN single point with electric field gradients (18 atoms, 150 k-points, spin-polarised): 83 s on 16 vCPUs (Intel Xeon)."]}}